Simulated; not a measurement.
{"formula": "K2S3", "space_group": "Cmc2_1", "property": "phonon spectrum", "method": {"name": "harmonic phonons by finite displacements in r²SCAN+rVV10", "program": "The DFT code for the forces and phonopy 4.13 for the interpolation, with our own scripts for the force constants and sums", "known_error": "In our tests of r²SCAN on insulators without moments, the highest optical frequency at Γ, without any longitudinal shift, was typically 1.3% from the measured one (91 crystals) and the entropy at 298 K 1.2% (62), with nine in ten within about 6 and 4%, but one soft polar mode was 30% too low."}, "notes": ["The force constants are from frozen waves at 6 distinct wavevectors, on a superlattice that is at least 12 Å across.", "The LO–TO splitting is from Born charges and ε∞ found by perturbation theory with r²SCAN.", "The optical frequencies at Γ are without the shift of the longitudinal modes.", "The sums over the modes are given whether or not the crystal survives to each temperature, and leave out anharmonicity and thermal expansion.", "An instability between the calculated wavevectors could be missed, as could a weak one to a uniform strain.", "The Debye temperature is that of a Debye spectrum with the same mean frequency, and can lie far from the usual one, which rests on the sound waves.", "The dispersion's lines are in the reciprocal axes of the conventional cell, and run from Γ up to the wave that doubles the primitive cell. A point with * is interpolated, which is least sure for the lowest branches, and can make a real mode imaginary. At ζ = 0 the longitudinal modes have their shift for that direction.", "Wavevectors q are in the reciprocal axes of the conventional cell. After ≡ comes the shortest equivalent one.", "The remaining notes are on the crystal's structure and ground state.", "The gap in r²SCAN+rVV10 is typically 20 to 30% too narrow, by our tests."], "caution": "The crystal's structure or ground state is in some doubt; see the notes after the results.", "values": {"has_imaginary_modes": false, "highest_frequency_cm-1": 468, "optical_frequencies_at_gamma_cm-1": [64, 74, 80, 91, 101, 105, 107, 107, 113, 116, 119, 128, 129, 138, 138, 161, 164, 172, 182, 189, 194, 243, 249, 446, 448, 459, 462], "highest_longitudinal_frequency_at_gamma_cm-1": 468, "frequencies_at_zone_boundary_cm-1": {"q = (1/2, 1/2, 0)": [47, 61, 70, 74, 84, 84, 100, 101, 102, 107, 108, 112, 120, 122, 128, 135, 138, 149, 154, 156, 171, 175, 194, 198, 241, 244, 451, 454, 458, 462], "q = (0, 0, 1/2)": [47, 47, 56, 56, 79, 79, 83, 83, 102, 102, 102, 102, 123, 123, 128, 128, 151, 151, 169, 169, 176, 176, 190, 190, 247, 247, 447, 447, 462, 462], "q = (1/2, 1/2, 1/2)": [62, 62, 72, 72, 88, 88, 91, 91, 101, 101, 111, 111, 123, 123, 137, 137, 145, 145, 150, 150, 173, 173, 196, 196, 242, 242, 453, 453, 458, 458], "q = (1, 0, 0) ≡ (0, 1, 0)": [64, 70, 75, 77, 80, 89, 100, 101, 101, 103, 113, 116, 119, 126, 129, 134, 142, 145, 148, 160, 162, 168, 192, 194, 244, 253, 445, 452, 460, 461], "q = (1, 0, 1/2) ≡ (0, 1, 1/2)": [70, 70, 74, 74, 91, 91, 94, 94, 108, 108, 115, 115, 127, 127, 127, 127, 143, 143, 154, 154, 166, 166, 191, 191, 248, 248, 448, 448, 460, 460]}, "dispersion_cm-1": {"(ζ, 0, 0)": {"ζ = 0": [0, 0, 0, 64, 74, 80, 91, 105, 107, 107, 113, 113, 116, 119, 128, 129, 139, 146, 161, 164, 179, 182, 189, 194, 243, 249, 448, 459, 462, 468], "ζ = 1/2*": [57, 58, 74, 76, 80, 84, 92, 97, 100, 103, 112, 113, 120, 127, 129, 136, 139, 148, 154, 155, 169, 173, 194, 198, 240, 245, 451, 454, 457, 465], "ζ = 1": [64, 70, 75, 77, 80, 89, 100, 101, 101, 103, 113, 116, 119, 126, 129, 134, 142, 145, 148, 160, 162, 168, 192, 194, 244, 253, 445, 452, 460, 461]}, "(0, ζ, 0)": {"ζ = 0": [0, 0, 0, 64, 74, 80, 91, 101, 105, 107, 107, 113, 119, 120, 129, 130, 138, 142, 161, 164, 172, 189, 192, 216, 243, 253, 446, 448, 460, 462], "ζ = 1/2*": [36, 40, 62, 75, 89, 91, 92, 94, 101, 107, 109, 112, 115, 118, 122, 138, 138, 145, 156, 164, 167, 178, 193, 208, 244, 252, 445, 450, 460, 461], "ζ = 1": [64, 70, 75, 77, 80, 89, 100, 101, 101, 103, 113, 116, 119, 126, 129, 134, 142, 145, 148, 160, 162, 168, 192, 194, 244, 253, 445, 452, 460, 461]}, "(0, 0, ζ)": {"ζ = 0": [0, 0, 0, 64, 74, 80, 91, 101, 105, 107, 110, 113, 116, 119, 128, 138, 139, 154, 164, 166, 172, 182, 191, 194, 246, 249, 446, 448, 459, 465], "ζ = 1/4*": [26, 30, 42, 61, 73, 81, 85, 100, 101, 102, 103, 111, 120, 123, 125, 134, 143, 156, 166, 167, 172, 181, 190, 191, 246, 249, 446, 447, 460, 464], "ζ = 1/2": [47, 47, 56, 56, 79, 79, 83, 83, 102, 102, 102, 102, 123, 123, 128, 128, 151, 151, 169, 169, 176, 176, 190, 190, 247, 247, 447, 447, 462, 462]}}, "density_of_states": {"bin_width_cm-1": 25, "percent_of_modes": [0, 2, 9, 17, 17, 15, 11, 8, 0, 6, 1, 0, 0, 0, 0, 0, 0, 3, 11]}, "mean_frequency_cm-1": 173, "mean_frequency_by_element_cm-1": {"K": 117, "S": 210}, "debye_temperature_of_the_mean_frequency_K": 332, "widest_gap_cm-1": 192, "branch_groups": [{"branches": 24, "range_cm-1": [0, 216], "kinetic_energy_percent": {"S": 50, "K": 50}}, {"branches": 2, "range_cm-1": [239, 253], "kinetic_energy_percent": {"S": 95}}, {"branches": 4, "range_cm-1": [445, 468], "kinetic_energy_percent": {"S": 100}}], "zero_point_energy_meV_per_atom": 32.1, "vibrational_free_energy_meV_per_atom": {"50 K": 31, "100 K": 27, "200 K": 6, "298 K": -26, "600 K": -165, "1000 K": -409}, "vibrational_entropy_J_per_K_mol_atoms": {"50 K": 4.4, "100 K": 13.2, "200 K": 26.4, "298 K": 35.3, "600 K": 52.0, "1000 K": 64.6}, "isochoric_heat_capacity_J_per_K_mol_atoms": {"50 K": 8.8, "100 K": 16.3, "200 K": 21.4, "298 K": 23.1, "600 K": 24.4, "1000 K": 24.8}, "isochoric_specific_heat_at_298_K_J_per_g_K": 0.662, "mean_on_site_force_constant_N_per_m": {"K": 35, "S": 121}, "rms_displacement_along_one_axis_at_298_K_Å": {"K": 0.151, "S": 0.138}, "rms_displacement_along_one_axis_at_0_K_Å": {"K": 0.065, "S": 0.062}, "rms_displacement_by_axis_at_298_K_Å": {"K": {"a": 0.155, "b": 0.142, "c": 0.155}, "S": {"a": 0.126, "b": 0.145, "c": 0.143}}}, "measured": ["Measured: standard entropy 180 J/(mol K) (orthorhombic)."], "structure": {"cell": {"a": 7.263, "b": 9.904, "c": 7.325}, "sites": [["K", "4a", 0, 0.077, 0], ["K", "4a", 0, 0.395, 0.2266], ["S", "4a", 0, 0.2956, 0.6811], ["S", "8b", 0.2298, 0.341, 0.8424]], "relaxed_in": "r²SCAN+rVV10", "starting_structure": "a measured one from the Crystallography Open Database"}, "ground_state": {"method": "r²SCAN+rVV10", "program": "dft", "energy_above_hull_meV_per_atom": 0, "magnetic_order": "none"}, "notes_on_the_results": {"notes": ["The zone's boundary is listed only where a wave doubles the cell. The softest mode there has 53% of its kinetic energy on S and 47% on K.", "The remaining notes are on the crystal's structure and ground state.", "Learned potentials relaxed some other structures of this formula and put them higher, and DFT didn't calculate them, so one may still be lower."]}, "run_times": {"this_property": ["r²SCAN+rVV10 single point (10 atoms, 128 k-points): 23 s on 4 vCPUs (AMD EPYC).", "r²SCAN+rVV10 single point, 75 runs: from 8 s (10 atoms, 128 k-points) to 25 s (20 atoms, 64 k-points) on 16 vCPUs (AMD EPYC), summing to 19 min.", "r²SCAN DFPT permittivity and Born charges with their ground state (10 atoms, 60 k-points, further k-points of its own for the field's response): 18 s on 16 vCPUs (AMD EPYC).", "phonopy, phonon spectrum and thermal properties from given force constants (10 atoms): 2 s on 4 vCPUs (Intel Xeon).", "phonopy, phonon density of states from given force constants (10 atoms): 1 s on 4 vCPUs (Intel Xeon).", "phonopy, phonon dispersion from given force constants (10 atoms): 1 s on 4 vCPUs (Intel Xeon).", "Together these used 5.1 vCPU-hours."]}}